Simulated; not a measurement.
{"formula": "TiW(PO4)3", "space_group": "R3c", "property": "dielectric response", "method": {"name": "r²SCAN+U (U = 1.4 eV on Ti and 3 eV on W) finite displacements for the vibrations and the Born charges, by forces and Berry phases, and HSE06 perturbation theory for the electronic permittivity, at 0 K, in its magnetic order", "program": "dft", "known_error": "In our tests of this method on magnetic insulators in which HSE06 gave a value, most of them with a U, the electronic permittivity was typically 5% from the measured one (12 crystals, whose mean errors reached 10%), and the static one typically 7% (15, many measured at room temperature, whose mean errors reached 21%), but no tested crystal had a moment on a 4d or 5d metal."}, "notes": ["Perturbation theory here doesn't take r²SCAN with spin, so the electronic permittivity is HSE06's, on the same structure.", "The indices and the reflectance, at normal incidence, hold well below the gap and above the vibrations, and the polarisability is by Clausius and Mossotti's relation. A single permittivity is a mean over directions, and the single index and the reflectance follow from the mean electronic permittivity. The principal indices are listed lowest first, and the birefringence is their spread.", "Tensors have x along a and y in the plane of a and b, and a Born tensor is that of the atom at its site's listed position, with a row for each direction of the field. An element's sites are numbered in the structure's order.", "The listed frequencies are harmonic, at Γ and transverse, with each degenerate set given once, and a negative one is imaginary. Stability away from Γ wasn't calculated.", "The values leave out spin–orbit coupling.", "The remaining notes are on the crystal's structure and ground state.", "The gap in r²SCAN+U may be too narrow, but a U on Mo or W can also open a gap in a crystal that is really a metal.", "The magnetic orders were compared without spin–orbit coupling, which is strong on W, and can change which is lowest.", "r²SCAN+U can choose the wrong magnetic order, or give one to a crystal that really has none.", "A U can give moments to a compound with one d electron that really has none, as it does the metal SrVO₃, and VO₂, whose ions really pair."], "values": {"static_permittivity": null, "electronic_permittivity": 3.36, "ionic_permittivity": null, "refractive_index": 1.83, "principal_refractive_indices": [1.804, 1.847, 1.847], "birefringence": 0.043, "reflectance_below_the_gap": 0.086, "electronic_polarisability_Å3_per_formula_unit": 24.3, "static_permittivity_tensor": null, "electronic_permittivity_tensor": [[3.41, 0, 0], [0, 3.41, 0], [0, 0, 3.26]], "born_charges_e": [{"site": "Ti", "mean": 6.24, "tensor": [[6.36, -0.33, 0], [0.33, 6.36, 0], [0, 0, 6.0]]}, {"site": "W", "mean": 6.85, "tensor": [[7.03, 0.13, 0], [-0.13, 7.03, 0], [0, 0, 6.5]]}, {"site": "P", "mean": 4.96, "tensor": [[5.1, -0.16, 0.23], [-0.36, 5.29, 0.03], [1.46, 0.75, 4.48]]}, {"site": "O1", "mean": -2.23, "tensor": [[-1.68, 0.82, 0.85], [0.76, -2.5, -1.44], [0.53, -1.29, -2.52]]}, {"site": "O2", "mean": -2.51, "tensor": [[-1.68, 0.91, 0.47], [1.23, -4.1, -1.46], [0.83, -1.67, -1.74]]}, {"site": "O3", "mean": -2.18, "tensor": [[-1.66, -0.88, -0.97], [-0.68, -2.26, -1.47], [-0.67, -1.45, -2.64]]}, {"site": "O4", "mean": -2.39, "tensor": [[-1.63, -1.11, -0.51], [-1.01, -3.81, -1.09], [-0.78, -1.48, -1.75]]}], "infrared_active_frequencies_cm-1": [-245, 39, 96, 124, 138, 152, 153, 161, 169, 170, 185, 219, 230, 247, 260, 268, 282, 309, 310, 321, 326, 356, 366, 401, 412, 420, 439, 442, 521, 558, 561, 579, 595, 595, 609, 625, 657, 817, 933, 944, 944, 1000, 1058, 1063, 1068, 1091, 1098, 1123, 1231], "permittivity_that_each_adds": null, "other_optical_frequencies_cm-1": [52, 137, 170, 207, 239, 282, 324, 379, 442, 455, 559, 587, 668, 1007, 1094, 1206, 1279], "highest_polar_longitudinal_frequency_cm-1": 1263}, "structure": {"cell": {"a": 8.646, "c": 21.452}, "sites": [["Ti", "6a", 0, 0, 0.0001], ["W", "6a", 0, 0, 0.2197], ["P", "18b", 0.0035, 0.2866, 0.1098], ["O", "18b", 0.0223, 0.1931, 0.0533], ["O", "18b", 0.0278, 0.1967, 0.7716], ["O", "18b", 0.1568, 0.4665, 0.8363], ["O", "18b", 0.1662, 0.4708, 0.1163]], "relaxed_in": "r²SCAN+U (U = 1.4 eV on Ti and 3 eV on W)", "starting_structure": "a calculated one from the Materials Project"}, "ground_state": {"method": "r²SCAN+U", "program": "dft", "energy_above_hull_meV_per_atom": 7, "magnetic_order": "antiferromagnetic"}, "notes_on_the_results": {"notes": ["The static permittivity is too unsure to count as a result. A vibration at Γ is imaginary, at 245i cm⁻¹, so in r²SCAN+U the crystal would distort, unless zero-point motion or heat holds it. The ions' response holds only at a minimum. Moving the atoms along the vibration at 245i cm⁻¹ would lower the space group to Cc, or further, depending on how its components are combined. From the electrons and the real vibrations alone, the static permittivity would be 15.1 in the plane of a and b and 10.7 along c, with a mean of 13.6.", "The lowest optical vibration's kinetic energy is 98% O, and the highest one's 66% O and 34% P.", "By site, the lowest vibration's kinetic energy is 59% O2 and 35% O3.", "For comparison, the crystal was relaxed again and calculated wholly in PBEsol, with a U of 6.2 eV on W. Its volume there is 0.9% larger. Its gap on the k-mesh is then 2.13 eV. That gives a mean electronic permittivity of 3.77 and no firm static one, with the lowest vibration at 234i cm⁻¹. That relaxation, and any run in PBEsol with phonons or Berry phases, count in this record's times, but not in its values."]}, "run_times": {"this_property": ["r²SCAN+U finite-difference Γ-point phonons with their ground state (34 atoms, 50 k-points, spin-polarised): 64 min on 16 vCPUs (Intel Xeon).", "r²SCAN+U single point with Berry-phase polarisation, 35 runs (34 atoms, 4×4×4 k-mesh, spin-polarised): 34 s to 2.7 min each on 16 vCPUs, summing to 54 min.", "HSE06 single point (34 atoms, 2×2×2 k-mesh, spin-polarised): 1.9 min on 16 vCPUs (AMD EPYC).", "HSE06 DFPT permittivity and Born charges with their ground state (34 atoms, 2×2×2 k-mesh, further k-points of its own for the field's response, spin-polarised): 4.4 min on 32 vCPUs (Intel Xeon).", "PBEsol+U single point, 2 runs (34 atoms, 3×3×3 k-mesh, spin-polarised): 28 to 34 s each on 4 vCPUs (AMD EPYC).", "PBEsol+U single point (34 atoms, 108 k-points, spin-polarised): 25 s on 16 vCPUs (AMD EPYC).", "PBEsol+U search for the lowest filling of the orbitals (34 atoms, 9 k-points, spin-polarised, light settings): 2.0 min on 4 vCPUs (AMD EPYC).", "PBEsol+U relaxation (34 atoms, 3×3×3 k-mesh, spin-polarised, 7 steps): 28 s on 16 vCPUs (AMD EPYC).", "PBEsol+U single point with band energies, 2 runs (34 atoms, 108 k-points, spin-polarised): 45 s (bands at 19 k-points) and 58 s (bands at 44 k-points) on 16 vCPUs (AMD EPYC).", "PBEsol+U DFPT Γ-point phonons, permittivity and Born charges with their ground state (34 atoms, 50 k-points, further k-points of its own for the field's response, spin-polarised): 18 min on 16 vCPUs (Intel Xeon).", "Together these used 40 vCPU-hours."]}}